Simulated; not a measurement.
{"title": "the first reaction of OH• near the Si–Si back bond of (*Si)(*SiH)₂Si(OH), on Si(110), with one H on each top Si atom", "sort": "an etchant's first reaction at a bond", "process": "chemical etching, by neutral molecules or atoms in a vacuum, with no ions, light or solvent", "equation": "the surface + OH(g) → OH (on the site's own Si49 and its neighbour Si58), with the surface's Si49–Si58 parted", "notation": "A star marks an atom that is bound to the rest of the solid, a dot a dangling bond, and (g) one molecule or atom in the gas.", "surface": "Si(110), with one H on each top Si atom. On the reacting Si atom, OH took the place of H.", "molecules": ["OH, hydroxyl radical"], "method": {"slab": "The slab was cut from the bulk crystal, with 5 atomic layers and an H-capped back. The lowest layer and its H are held. For this record DFT relaxed all but the 24 held atoms of the slab's 85 (Si₆₀H₂₄O), in a periodic cell of 11.53 by 10.87 Å at 90° (1.25 nm²) that is 27.5 Å high.", "dft": "Plane-wave PAW DFT, with a cutoff of 540 eV (around which the plane waves fade out), a 2×2 mesh of k-points shifted from Γ by 0.5 and 0.5 of a step, Gaussian smearing of 0.01 eV and a dipole correction. Each gas is one molecule in a box, at the same cutoff. Structures were converged on r²SCAN+rVV10's own forces, to 0.03 eV/Å unless a doubt says otherwise, by our optimiser, in which a learned potential only chooses the next point. Each energy is then a single point with a search for lower electronic states, magnetic ones included. The values in HSE06-D3(BJ), rev-vdW-DF2 and RPBE are such single points on r²SCAN+rVV10's structures, and not those methods' own minima or saddles. RPBE has no dispersion term, so can put a state that dispersion binds, as it does a large adsorbed molecule, far too high.", "search": "Paths were searched with the potential PET-MAD (PET-MAD-S 1.6, learned from r²SCAN without spin), with D3(BJ) added. From 2 choices of reacting atoms it relaxed 109 poses with the bonds half made, tried to climb from 16 of them to saddles, and drove the bonds from 10 other starts, and found 8 paths, repeats included. The choices were of these sorts: at the reacting atom; at its neighbour. 3 of the lowest paths were then tried in DFT. The record gives one that runs downhill from the gas if there is one, and otherwise the lowest, preferring those without side reactions. Each saddle has a negative curvature in DFT, and was followed down on both sides. A lower path, or another reaction altogether, may exist. Any barrier between the gas and the path's start wasn't searched for in DFT. Beside those counts, a second search from 34 new starts, with another learned potential, offered DFT no further path. Paths that begin after some other reaction were refused. That was so for 6 of the first search's tries, so another reaction may come first.", "clusters": "A value “on a cluster” is the slab's in HSE06-D3(BJ), plus the named method's less HSE06-D3(BJ)'s on H15O2Si6, which is cut from each structure around the reacting atoms, with H on its 10 cut bonds. A gas is its own cluster. Those runs are the DFT code's, all-electron and scalar-relativistic, with the functionals in x2c-TZVPPall with added diffuse functions, and with no counterpoise correction. CCSD(T) is on restricted Hartree–Fock orbitals, with a frozen core and frozen natural orbitals, in x2c-TZVPPall, and MP2 adds the step to x2c-QZVPPall with diffuse functions, without extrapolating. Whatever the cluster leaves out, such as most of a molecule's binding by dispersion, stays the hybrid's. As a test of the cut, the change from r²SCAN+rVV10 to HSE06-D3(BJ) in the barrier differs by 0.02 eV between cluster and slab, or 12% of that value.", "zero_point_terms": "They are harmonic, from the vibrations of 10 atoms at and around the reacting bonds, with all the others held.", "warnings": "The optimiser's points go through the program's interface for dynamics, which can warn of a trajectory's energy whenever the search jumps to an unrelated structure. A real change of electronic state at a given structure shows against its single point, and is then listed as a doubt."}, "known_errors": ["For five abstractions of H from silanes and germane by H or Br atoms in the gas, whose measured activation energies are 0.03 to 0.22 eV, r²SCAN+rVV10 and HSE06-D3(BJ) gave no barrier, and CCSD(T) on r²SCAN+rVV10's paths was 67% too low, so all missed our mark. The highest step of one atom's removal didn't predict the measured activation energies of eight whole etches of Si and SiO₂, and missed our mark. Three of those, all by halogens or their atoms, had a stage for which no path to a stable product was found, and the other five were off by 0.8 eV on average (about 80%).", "In a random 44 steps with a whole barrier, a harder search from another seed moved that by a mean 0.04 eV (3%), and lowered no highest saddle by over 0.05 eV, but in two it found only a barrier 0.3 or 0.5 eV (5 or 48%) higher. Of eight with a partial or stray path, it lowered one by 1.05 eV (75% of those barriers' mean). Of 11 with no barrier, it gave a saddle in one. ", "Energies are electronic ones, extrapolated to no smearing, with no zero-point, thermal or entropy terms and no spin–orbit coupling. They hold for this slab and coverage, and the slab's size wasn't varied for this case.", "Only this bond was searched, so the etchant may react more easily at another. "], "doubts": ["Semilocal DFT spreads an unpaired electron too widely, which usually lowers a radical's barriers, and can remove them.", "Some of these results are doubtful; see the notes after them."], "reacting_bonds": {"mechanism_searched": "A search for the cleavage of just this bond found no path from the whole etchant and surface. So this one asked only for the radical's binding to either of its atoms, and the equation tells what followed.", "how_the_search_began": "at the reacting atom", "bonds_to_form": ["Si49–O86"]}, "outcome": "One saddle was found on the path.", "values": [{"quantity": "barrier", "definition": "The energy of the saddle less that of the path's start.", "eV": {"r²SCAN+rVV10": 0.13, "CCSD(T) on a cluster": 0.17, "HSE06-D3(BJ)": 0.16, "rev-vdW-DF2": 0.15, "RPBE": 0.22, "ωB97M-V on a cluster": 0.14}, "agreement": "The slab's 3 methods with dispersion span 0.03 eV, or 23% of r²SCAN+rVV10's value.", "zero_point_term_to_add_eV": {"r²SCAN+rVV10": -0.03}}, {"quantity": "saddle's energy from the gas", "definition": "The energy of the saddle less that of the reactants apart. It's negative where the saddle lies below the gas's level.", "eV": {"r²SCAN+rVV10": -1.94, "CCSD(T) on a cluster": -1.72, "HSE06-D3(BJ)": -1.78, "rev-vdW-DF2": -2.04, "RPBE": -1.41, "ωB97M-V on a cluster": -1.83}, "agreement": "The slab's 3 methods with dispersion agree on the sign, and span 0.26 eV, or 13% of r²SCAN+rVV10's value. RPBE, without dispersion, has the same sign as r²SCAN+rVV10.", "zero_point_term_to_add_eV": {"r²SCAN+rVV10": 0.12}}, {"quantity": "reverse barrier", "definition": "The energy of the saddle less that of the path's end.", "eV": {"r²SCAN+rVV10": 0.17, "CCSD(T) on a cluster": 0.18, "HSE06-D3(BJ)": 0.17, "rev-vdW-DF2": 0.14, "RPBE": 0.13, "ωB97M-V on a cluster": 0.16}, "agreement": "The slab's 3 methods with dispersion span 0.03 eV, or 18% of r²SCAN+rVV10's value.", "zero_point_term_to_add_eV": {"r²SCAN+rVV10": -0.04}}, {"quantity": "reaction energy", "definition": "The energy of the path's end less that of the reactants apart. It's negative where the step releases energy. The product is the minimum in which this path ends, and may not be the lowest.", "eV": {"r²SCAN+rVV10": -2.11, "CCSD(T) on a cluster": -1.89, "HSE06-D3(BJ)": -1.94, "rev-vdW-DF2": -2.19, "RPBE": -1.55, "ωB97M-V on a cluster": -2.0}, "agreement": "The slab's 3 methods with dispersion agree on the sign, and span 0.25 eV, or 12% of r²SCAN+rVV10's value. RPBE, without dispersion, has the same sign as r²SCAN+rVV10.", "zero_point_term_to_add_eV": {"r²SCAN+rVV10": 0.15}}], "rate_constants": {"about": "log₁₀ of rates in s⁻¹ over one saddle at one site, by harmonic transition-state theory. Each takes its method's energies, and r²SCAN+rVV10's quantum vibrations of the atoms that the zero-point terms cover, with those under 50 cm⁻¹ raised to that. The spread is that of the methods with dispersion. It isn't the whole error, since tunnelling, other paths, anharmonic motion and the other atoms' entropy are left out. None is given where a barrier is too low for the theory, or from a molecule that the method binds by under 3kT. They haven't been checked against measurements, and aren't rates of growth or etching.", "tables": [{"of": "From the path's start over the saddle. The molecule can desorb instead, so this doesn't rank gases by how readily they react.", "rates": [{"celsius": 25, "log10_per_second": {"r²SCAN+rVV10": 10.8, "CCSD(T) on a cluster": 10.1, "HSE06-D3(BJ)": 10.3, "rev-vdW-DF2": 10.4, "RPBE": 9.2, "ωB97M-V on a cluster": 10.6}, "spread_in_decades": 0.7}, {"celsius": 250, "log10_per_second": {"r²SCAN+rVV10": 11.6, "CCSD(T) on a cluster": 11.2, "HSE06-D3(BJ)": 11.3, "rev-vdW-DF2": 11.3, "RPBE": 10.7, "ωB97M-V on a cluster": 11.4}, "spread_in_decades": 0.4}, {"celsius": 600, "log10_per_second": {"r²SCAN+rVV10": 12.0, "CCSD(T) on a cluster": 11.8, "HSE06-D3(BJ)": 11.8, "rev-vdW-DF2": 11.9, "RPBE": 11.4, "ωB97M-V on a cluster": 11.9}, "spread_in_decades": 0.2}]}, {"of": "Backwards from the path's end over the saddle.", "rates": [{"celsius": 25, "log10_per_second": {"r²SCAN+rVV10": 10.6, "CCSD(T) on a cluster": 10.4, "HSE06-D3(BJ)": 10.6, "rev-vdW-DF2": 11.0, "RPBE": 11.2, "ωB97M-V on a cluster": 10.7}, "spread_in_decades": 0.6}, {"celsius": 250, "log10_per_second": {"r²SCAN+rVV10": 11.7, "CCSD(T) on a cluster": 11.6, "HSE06-D3(BJ)": 11.7, "rev-vdW-DF2": 11.9, "RPBE": 12.1, "ωB97M-V on a cluster": 11.8}, "spread_in_decades": 0.3}, {"celsius": 600, "log10_per_second": {"r²SCAN+rVV10": 12.3, "CCSD(T) on a cluster": 12.3, "HSE06-D3(BJ)": 12.3, "rev-vdW-DF2": null, "RPBE": null, "ωB97M-V on a cluster": null}}]}]}, "notes": ["In the potential, 2 of the 8 paths that were found reached the product with no saddle.", "HSE06-D3(BJ)'s values, and those on a cluster that build on them, are less sure, since the program warned of the path's start (dispersion reference change)."], "states": {"about": "All of these are r²SCAN+rVV10's, unless a key names another method. An atom's number is its place in the cell, and a bonded neighbour is any atom within about 1.3 times the sum of the covalent radii, which at a saddle can be a mere contact. Energies count from the surface before the step, with any arriving gas far away. An imaginary wavenumber is from DFT's curvature along a direction that the optimiser's model gave, so its size is a lower limit. Stiff vibrations are the harmonic ones above 1300 cm⁻¹, of the atoms around the reacting bonds alone. Bader's charges are left out where their basins were doubtful, and on a slab with covalent bonds between like atoms, where their signs can mislead. Löwdin's are on another scale, and are too positive by the electrons that their orbitals miss, as their mean shows. Atoms' moments are Hirshfeld's. A slab's gap and edges are those of the whole thin slab at its k-points, surface states and underside included, so they aren't the material's own. Those points omit Γ, so they can overstate even the slab's gap, and serve only to compare states. Where a molecule has no bound empty level, its LUMO is a state of its box. The dipole is the whole cell's, and is positive where its positive end is on top.", "in_order": [{"state": "the surface before the step", "is": "a minimum", "stiff_vibrations_per_cm": [2146, 2150, 3781], "bonded_neighbours_Å": {"Si49": "O84 1.66, Si58 2.35, Si56 2.35, Si46 2.36"}, "loewdin_charges_e": {"Si49": 0.63, "mean of all atoms": 0.04}, "gap_eV": {"r²SCAN+rVV10": 2.06, "HSE06-D3(BJ)": 2.5}, "band_edges_from_the_vacuum_eV": {"r²SCAN+rVV10": {"highest_filled": -5.37, "lowest_empty": -3.3}, "HSE06-D3(BJ)": {"highest_filled": -5.61, "lowest_empty": -3.11}}, "dipole_e_Å": -0.05}, {"state": "the arriving gas", "is": "a molecule of HO", "stiff_vibrations_per_cm": [3717], "bonded_neighbours_Å": {"O86": "H87 0.97"}, "loewdin_charges_e": {"O86": -0.36, "mean of all atoms": 0.04}, "moments_muB": {"molecule": 1.0, "O86": 0.96}, "homo_lumo_gap_eV": {"r²SCAN+rVV10": 2.34, "HSE06-D3(BJ)": 4.1}}, {"state": "the path's start", "is": "a minimum", "energy_eV": -2.06, "lengths_Å": {"Si49–O86": 2.64}, "stiff_vibrations_per_cm": [2092, 2152, 3775, 3800], "bonded_neighbours_Å": {"Si49": "O84 1.65, Si46 2.32, Si56 2.35, Si58 2.83", "O86": "H87 0.96, Si58 1.70"}, "loewdin_charges_e": {"Si49": 0.64, "O86": -0.76, "mean of all atoms": 0.04}, "moments_muB": {"cell": 1.0, "Si49": 0.35, "Si58": 0.12}, "gap_eV": {"r²SCAN+rVV10": 0.93, "HSE06-D3(BJ)": 1.27}, "dipole_e_Å": 0.18, "other_bonds_since_the_reactants": "Si58–O86 formed"}, {"state": "the saddle", "is": "a saddle", "energy_eV": -1.94, "lengths_Å": {"Si49–O86": 1.92}, "imaginary_wavenumber_per_cm": 260, "stiff_vibrations_per_cm": [2100, 2130, 3579, 3843], "bonded_neighbours_Å": {"Si49": "O84 1.66, O86 1.92, Si56 2.34, Si46 2.38", "O86": "H87 0.97, Si58 1.77, Si49 1.92"}, "loewdin_charges_e": {"Si49": 0.78, "O86": -0.68, "mean of all atoms": 0.04}, "moments_muB": {"cell": 1.0, "Si49": 0.25, "Si58": 0.14}, "gap_eV": {"r²SCAN+rVV10": 0.72, "HSE06-D3(BJ)": 0.99}, "dipole_e_Å": 0.22, "other_bonds_since_the_reactants": "Si58–O86 formed"}, {"state": "the path's end", "is": "a minimum", "energy_eV": -2.11, "lengths_Å": {"Si49–O86": 1.86}, "stiff_vibrations_per_cm": [2138, 2140, 3591, 3734], "bonded_neighbours_Å": {"Si49": "O84 1.67, O86 1.86, Si56 2.33, Si46 2.37", "O86": "H87 0.97, Si58 1.78, Si49 1.86"}, "loewdin_charges_e": {"Si49": 0.82, "O86": -0.68, "mean of all atoms": 0.04}, "moments_muB": {"cell": 1.0, "Si49": 0.24, "Si58": 0.15}, "gap_eV": {"r²SCAN+rVV10": 0.68, "HSE06-D3(BJ)": 0.93}, "dipole_e_Å": 0.18, "other_bonds_since_the_reactants": "Si58–O86 formed"}]}, "structures": {"about": "Positions in Å of the reacting groups and the atoms that hold them, with the vacuum along +z. The minima and saddles are r²SCAN+rVV10's. The slab is periodic in its plane, so two bonded atoms may be printed a cell apart.", "the path's start": "Si46 5.77 2.67 12.90; Si49 5.77 4.05 14.77; Si56 3.88 5.44 14.85; Si58 8.00 5.76 15.14; O84 5.94 3.09 16.10; O86 6.93 5.72 16.45; H87 6.98 6.51 17.00", "the saddle": "Si46 5.78 2.74 12.98; Si49 5.68 4.04 14.97; Si56 3.82 5.44 14.83; Si58 7.98 5.67 15.01; O84 5.50 2.84 16.11; O86 6.71 5.17 16.13; H87 6.28 5.85 16.69", "the path's end": "Si46 5.78 2.74 13.01; Si49 5.65 4.05 14.99; Si56 3.81 5.46 14.85; Si58 7.99 5.65 15.00; O84 5.53 2.97 16.25; O86 6.69 5.12 16.10; H87 6.92 4.78 16.98"}, "notes_on_the_results": {"doubts": ["Another proposed path, which might be lower, came to nothing in DFT. The etchant had already reacted where the path began.", "One of the potential's lowest adsorbed complexes reacted as DFT relaxed it, by this step or another, so there may be a way with no barrier."]}, "run_times": ["relaxations with the learned potential PET-MAD and D3(BJ) (85 atoms): 78 s on 8 vCPUs (AMD EPYC).", "r²SCAN+rVV10 relaxation, with the learned potential PET-MAD choosing the steps, 9 runs (85 to 87 atoms): 46 to 1,580 s each on 16 vCPUs (AMD EPYC, Intel Xeon, Intel Xeon 6975P-C).", "r²SCAN+rVV10 single point, with a search for lower electronic states, 12 runs (85 to 87 atoms): 62 to 459 s each on 16 vCPUs (AMD EPYC, Intel Xeon, Intel Xeon 6975P-C).", "search for the step's paths with the learned potential PET-MAD and D3(BJ), 2 runs (87 atoms): 1,557 to 2,240 s each on 16 vCPUs (AMD EPYC, Intel Xeon).", "starts for a second search with the learned potential PET-MAD and D3(BJ), 2 runs (87 atoms): 186 to 194 s each on 8 vCPUs (AMD EPYC, Intel Xeon).", "searches for saddles and their ends with a learned potential, and not DFT, 2 runs (87 atoms): 106 to 215 s each on one shared H100.", "r²SCAN+rVV10 relaxation of a molecule in the DFT code, with the learned potential PET-MAD choosing the steps (2 atoms): 37 s on 8 vCPUs (AMD EPYC).", "r²SCAN+rVV10 single point of a molecule in the DFT code, with a search for lower electronic states (2 atoms): 32 s on 8 vCPUs (Intel Xeon).", "r²SCAN+rVV10 search for saddles and their ends in the DFT code, with the learned potential PET-MAD choosing the steps, 2 runs (87 atoms): 7,657 to 32,054 s each on 16 vCPUs (AMD EPYC, Intel Xeon).", "search for the lowest product with the learned potential PET-MAD and D3(BJ) (87 atoms): 252 s on 16 vCPUs (AMD EPYC).", "rev-vdW-DF2 single point of a molecule in the DFT code, with a search for lower electronic states (2 atoms): 16 s on 8 vCPUs (AMD EPYC).", "RPBE single point of a molecule in the DFT code, with a search for lower electronic states (2 atoms): 13 s on 8 vCPUs (Intel Xeon).", "HSE06-D3(BJ) single point of a molecule in the DFT code, with a search for lower electronic states (2 atoms): 14 s on 8 vCPUs (Intel Xeon).", "rev-vdW-DF2 single point, with a search for lower electronic states, 3 runs (85 to 87 atoms): 68 to 118 s each on 16 vCPUs (AMD EPYC, AMD EPYC 9755, Intel Xeon).", "RPBE single point, with a search for lower electronic states, 3 runs (85 to 87 atoms): 42 to 102 s each on 16 vCPUs (AMD EPYC, Intel Xeon).", "HSE06-D3(BJ) single point, with a search for lower electronic states, 3 runs (85 to 87 atoms): 15 to 24 s each on one H100.", "r²SCAN+rVV10 force constants by finite differences in the DFT code, 6 runs (85 to 87 atoms): 558 to 2,340 s each on 16 vCPUs (AMD EPYC, Intel Xeon, Intel Xeon 6975P-C).", "r²SCAN+rVV10 force constants by finite differences in the DFT code (2 atoms): 70 s on 8 vCPUs (AMD EPYC).", "rev-vdW-DF2 single points on 3 structures in the DFT code, with a search for lower electronic states (87 atoms): 525 s on 16 vCPUs (Intel Xeon 6975P-C).", "RPBE single points on 3 structures in the DFT code, with a search for lower electronic states (87 atoms): 241 s on 16 vCPUs (AMD EPYC).", "HSE06-D3(BJ) single points on 3 structures in the DFT code, with a search for lower electronic states (87 atoms): 49 s on one H100.", "single points of a molecule or a capped cluster in HSE06-D3(BJ), ωB97M-V, r²SCAN+rVV10, in a triple-zeta basis, in the DFT code, 5 runs (2 to 23 atoms): 5 to 49 s each on 8 vCPUs (AMD EPYC, AMD EPYC 9755).", "CCSD(T) of a molecule or a capped cluster in a triple-zeta basis, with MP2 in a quadruple-zeta one, in the DFT code, 4 runs (21 to 23 atoms): 90 to 1,145 s each on 16 vCPUs (AMD EPYC, Intel Xeon 6975P-C).", "CCSD(T) of a molecule or a capped cluster in a triple-zeta basis, with MP2 in a quadruple-zeta one, in the DFT code (2 atoms): 11 s on 8 vCPUs (Intel Xeon).", "search for open lines to the bond with the learned potential PET-MAD and D3(BJ) (87 atoms): 494 s on 16 vCPUs (Intel Xeon).", "r²SCAN+rVV10 search for a direct attack in the DFT code, with the learned potential PET-MAD choosing the steps, 5 runs (87 atoms): 838 to 1,582 s each on 16 vCPUs (AMD EPYC, Intel Xeon).", "search for an intact product with the learned potential PET-MAD and D3(BJ) (87 atoms): 252 s on 16 vCPUs (Intel Xeon)."]}